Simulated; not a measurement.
{"material": "P-6m2 NbN(10-10) on P2₁/c Pd₇Se₂(10-1)", "family": "joints between two conductors", "design": {"substrate": "Pd7Se2", "film": "NbN P-6m2", "fit": 1}, "method": "One abrupt interface between two stoichiometric slabs in vacuum, at 0 K, with the film strained to the substrate. Indices are on the axes of each space group's standard setting. Each crystal was relaxed beforehand in r²SCAN+rVV10 in VASP. The learned potential PET-MAD ranked its faces and endings, and with D3 chose the arrangement, and but for magnetic metals and some other magnets set the film's thinning and inner displacements and each slab's far face, which DFT holds as they are. r²SCAN+rVV10 in our DFT code (PAW, 480 eV, dipole correction) relaxed up to 6 Å on each side of the interface, and the same atoms of each slab alone, for up to three pairs of endings. The values are those of the pair with the highest work of separation less the cost of its two cuts, which is the potential's less what the bare slabs gain in DFT.", "check_against_measurements": {"summary": "The works were compared with published values for 30 pairs. The 6 pairs of solid elements, whose values rest on estimated surface energies, were 0.27 J/m² off (root mean square), but the 24 of a metal on a carbide, nitride or boride, mostly measured as liquid drops and then raised by 28% (the median by which the solid metals' calculated surface energies exceed their liquids' measured surface tensions), were 1.3 J/m² too high on average, and their differences hardly beat predicting none (1.15 against 1.26 J/m²). The work functions of 41 faces, nearly all of elements, were 0.31 eV off, and 0.11 eV too low on average. Works between other compounds, and the distance, are unchecked. About a fifth of the library was added after this comparison: most of its magnets, ordered alloys and semimetals, every crystal of over 24 atoms, and those with Pr, Nd or a noble gas.", "properties": {"work of separation": {"bar": "missed, with an error in a change of 1.18 J/m², against a bar of 0.45 and 1.44 for predicting no change", "least_change_taken_as_resolved": "1.45 J/m²"}, "contact potential": {"bar": "missed, with an error in a change of 0.41 eV, against a bar of 0.30 and 0.82 for predicting no change", "least_change_taken_as_resolved": "0.45 eV"}}}, "warnings": ["Nothing tests how far the two crystals would react in time, or whether this interface could be grown. Other faces, endings or oxygen contents can give very different values."], "caution": "Some of these results are doubtful; see the notes after them.", "substrate": {"formula": "Pd7Se2", "space_group": "P2_1/c", "lattice_lengths_A": [5.568, 5.364, 9.458], "face": "(10-1)", "cells_in_the_ending": 1, "outer_planes_before_relaxing": "Pd, Se at 0.5 Å, Pd₃ at 1.0 Å, Pd₃ at 1.4 Å", "on_the_relaxed_bare_face": "each element's outermost atom lies at a depth of 0.0 Å for Pd and 0.1 Å for Se", "bare_work_function_eV": 5.03}, "film": {"formula": "NbN", "space_group": "P-6m2", "lattice_lengths_A": [2.948, 2.948, 2.873], "face": "(10-10)", "cells_in_the_ending": 1, "outer_planes_before_relaxing": "N, Nb at 0.9 Å, N at 2.6 Å", "on_the_relaxed_bare_face": "each element's outermost atom lies at a depth of 0.0 Å for N and 0.6 Å for Nb", "note": "The lattice lengths are the unstrained crystal's, and the bare levels the strained film's.", "bare_work_function_eV": 5.47}, "fit": "13 cells of NbN(10-10) on 2 of Pd₇Se₂(10-1), with [2-429] along [101], in 114.4 Å² and 220 atoms; the film is strained by +3.2% and +0.7% in the plane and −0.9% along its normal", "values": {"work_of_separation_J_per_m2": 1.98, "shortest_distance_across_A": 2.04, "contact_potential_eV": 0.43}, "standard_errors": {}, "definitions": {"work_of_separation_J_per_m2": "The energy to part the interface into two relaxed slabs, with the film still strained.", "shortest_distance_across_A": "The shortest distance between an atom of the substrate and one of the film.", "contact_potential_eV": "The film's work function less the substrate's, on the bare faces that join."}, "search": ["the learned potential PET-MAD, with D3's dispersion, relaxed 48 placings of 3 pairs of endings, and has a work of separation of 2.01 J/m² for this one", "Pd₇Se₂ ends, before relaxing and in one cell of its face, in Pd, Se at 0.5 Å, Pd₃ at 1.0 Å, Pd₃ at 1.4 Å", "NbN ends, before relaxing and in one cell of its face, in N, Nb at 0.9 Å, N at 2.6 Å"], "other_endings": ["in the same DFT with Pd₇Se₂ ending in Se, Pd₃ at 0.5 Å, Pd₃ at 0.9 Å, Se at 1.4 Å, which ranks 0.15 J/m² behind: contact potential +0.41 eV and work of separation 1.83 J/m², with a bare work function of 5.06 eV for Pd₇Se₂ and N–Se nearest across (its joined cell's furthest atom, of Pd, moved 2.04 Å; less sure, for a rearranged joined cell)", "in the same DFT with Pd₇Se₂ ending in Se, Pd at 0.5 Å, Se at 1.0 Å, Pd₃ at 1.5 Å, which ranks 0.93 J/m² behind: contact potential +0.43 eV and work of separation 1.13 J/m², with a bare work function of 5.04 eV for Pd₇Se₂ and N–Pd nearest across (its joined cell's furthest atom, of Pd, moved 1.26 Å; less sure, for a rearranged joined cell)"], "bonding": "shortest distance across 2.04 Å (N–Pd, the film's atom first); contacts within 1.17 times their covalent radii and 0.7 Å of both atoms' shortest: N–Pd 11.4 per nm² at 2.04–2.33 Å, Nb–Se 0.9 per nm² at 2.71 Å, Nb–Pd 3.5 per nm² at 2.80–3.42 Å", "structure": {"cell_A": [[0.0, 10.662, 0.0], [-10.728, 0.0, 0.0], [0.0, 0.0, 38.4]], "symbols": "Se Pd Pd Pd Pd Pd Pd Se Pd Se Pd Pd Pd Pd Pd Pd Se Pd Se Pd Pd Pd Pd Pd Pd Se Pd Se Pd Pd Pd Pd Pd Pd Se Pd Se Pd Pd Pd Pd Pd Pd Se Pd Se Pd Pd Pd Pd Pd Pd Se Pd Se Pd Pd Pd Pd Pd Pd Se Pd Se Pd Pd Pd Pd Pd Pd Se Pd Se Pd Pd Pd Pd Pd Pd Se Pd Se Pd Pd Pd Pd Pd Pd Se Pd Nb N Nb N Nb N Nb N Nb N Nb N Nb N Nb N Nb N Nb N Nb N Nb N Nb N Nb N Nb N Nb N Nb N Nb N Nb N Nb N Nb N Nb N Nb N Nb N Nb N Nb N Nb N Nb N Nb N Nb N Nb N Nb N Nb N Nb N Nb N Nb N Nb N Nb N Nb N Nb N Nb N Nb N Nb N Nb N Nb N Nb N Nb N Nb N Nb N Nb N Nb N Nb N Nb N Nb N Nb N Nb N Nb N Nb N Nb N Nb N Nb N Nb N Nb N Nb N Nb N", "substrate_atoms": 90, "positions_from_the_learned_potential_A": [[-1.46, 5.78, 7.37], [-0.44, 3.08, 7.93], [-0.81, 0.15, 7.95], [-3.32, 7.18, 8.12], [-0.63, 8.04, 8.33], [-3.08, 4.17, 8.23], [-3.36, 1.36, 8.51], [-4.03, 9.57, 8.17], [-5.27, 5.48, 9.22], [-1.24, 1.71, 9.74], [-2.41, 9.52, 10.05], [-2.06, 6.74, 10.44], [-4.51, 2.97, 10.42], [-1.83, 3.95, 10.67], [-5.03, 10.63, 10.55], [-4.72, 7.83, 10.89], [-3.89, 5.25, 11.22], [-2.71, 1.37, 11.68], [-1.41, 8.42, 12.15], [-0.53, 5.65, 12.6], [-0.43, 2.8, 12.79], [-3.52, 9.56, 12.79], [-0.84, 10.62, 13.09], [-3.11, 6.71, 13.09], [-3.21, 3.86, 13.29], [-4.16, 1.15, 13.58], [-5.51, 7.99, 14.17], [-1.13, 4.46, 14.6], [-2.21, 1.34, 15.02], [-2.3, 9.26, 15.37], [-4.42, 5.53, 15.42], [-1.9, 6.53, 15.8], [-4.91, 2.64, 15.44], [-4.87, 10.47, 15.74], [-4.16, 7.94, 16.17], [-2.47, 3.6, 16.38], [-1.57, 0.29, 17.15], [-0.95, 7.39, 18.27], [-0.39, 4.77, 17.55], [-3.6, 1.74, 18.17], [-0.85, 2.18, 18.49], [-2.98, 9.15, 18.22], [-2.88, 5.57, 18.3], [-4.61, 3.97, 17.53], [-5.36, 10.33, 18.39], [-6.82, 5.78, 7.37], [-5.8, 3.08, 7.93], [-6.18, 0.15, 7.95], [-8.69, 7.18, 8.12], [-6.0, 8.04, 8.33], [-8.44, 4.17, 8.23], [-8.73, 1.36, 8.51], [-9.39, 9.57, 8.17], [-10.64, 5.48, 9.22], [-6.6, 1.71, 9.74], [-7.77, 9.52, 10.05], [-7.42, 6.74, 10.44], [-9.88, 2.97, 10.42], [-7.19, 3.95, 10.67], [-10.4, 10.63, 10.55], [-10.09, 7.83, 10.89], [-9.26, 5.25, 11.22], [-8.07, 1.37, 11.68], [-6.78, 8.42, 12.15], [-5.9, 5.65, 12.6], [-5.8, 2.8, 12.79], [-8.89, 9.56, 12.79], [-6.21, 10.62, 13.09], [-8.48, 6.71, 13.09], [-8.58, 3.86, 13.29], [-9.53, 1.21, 13.68], [-0.11, 8.03, 14.14], [-6.5, 4.51, 14.57], [-7.43, 1.41, 14.91], [-7.94, 8.9, 15.3], [-9.79, 5.65, 15.28], [-7.14, 6.4, 15.98], [-10.56, 2.61, 15.71], [-10.26, 10.51, 15.69], [-9.94, 7.93, 16.41], [-8.08, 3.68, 16.1], [-7.17, 10.64, 16.85], [-5.07, 7.24, 18.29], [-6.77, 4.98, 18.27], [-8.97, 1.34, 17.95], [-6.37, 2.2, 17.79], [-7.53, 8.57, 18.21], [-9.1, 6.45, 18.24], [-9.08, 3.79, 18.2], [-10.16, 9.64, 18.29], [-1.34, 9.56, 31.03], [-3.4, 9.15, 30.25], [-2.58, 10.38, 28.56], [-4.64, 9.97, 27.71], [-1.34, 9.56, 26.03], [-3.41, 9.15, 25.18], [-2.58, 10.38, 23.49], [-4.64, 9.97, 22.67], [-3.8, 0.55, 20.93], [-3.37, 9.17, 20.29], [-9.6, 7.92, 31.03], [-0.93, 7.51, 30.25], [-0.1, 8.74, 28.56], [-2.17, 8.33, 27.71], [-9.59, 7.92, 26.03], [-0.93, 7.51, 25.18], [-0.1, 8.73, 23.49], [-2.17, 8.33, 22.66], [-1.34, 9.57, 20.94], [-0.94, 7.5, 20.32], [-5.47, 8.74, 31.03], [-7.53, 8.33, 30.25], [-6.71, 9.56, 28.56], [-8.77, 9.15, 27.71], [-5.47, 8.74, 26.03], [-7.53, 8.33, 25.18], [-6.71, 9.56, 23.49], [-8.77, 9.15, 22.66], [-7.95, 10.38, 20.92], [-7.53, 8.35, 20.29], [-2.99, 7.1, 31.03], [-5.06, 6.69, 30.25], [-4.23, 7.92, 28.56], [-6.29, 7.51, 27.71], [-2.99, 7.1, 26.03], [-5.06, 6.69, 25.18], [-4.23, 7.92, 23.49], [-6.3, 7.51, 22.66], [-5.46, 8.75, 20.94], [-5.07, 6.71, 20.3], [-0.52, 5.46, 31.03], [-2.58, 5.05, 30.25], [-1.76, 6.28, 28.56], [-3.82, 5.87, 27.71], [-0.52, 5.46, 26.03], [-2.58, 5.05, 25.18], [-1.75, 6.28, 23.48], [-3.82, 5.87, 22.65], [-3.0, 7.1, 20.92], [-2.6, 5.06, 20.29], [-8.77, 3.82, 31.03], [-0.1, 3.41, 30.25], [-10.01, 4.64, 28.56], [-1.34, 4.23, 27.71], [-8.77, 3.82, 26.03], [-0.11, 3.41, 25.18], [-10.01, 4.64, 23.48], [-1.34, 4.24, 22.66], [-0.53, 5.45, 20.9], [-0.17, 3.36, 20.31], [-7.12, 6.28, 31.03], [-9.18, 5.87, 30.25], [-8.36, 7.1, 28.56], [-10.42, 6.69, 27.71], [-7.12, 6.28, 26.03], [-9.18, 5.87, 25.18], [-8.36, 7.1, 23.49], [-10.42, 6.68, 22.65], [-9.59, 7.92, 20.93], [-9.18, 5.9, 20.29], [-4.64, 4.64, 31.03], [-6.71, 4.23, 30.25], [-5.88, 5.46, 28.56], [-7.94, 5.05, 27.71], [-4.64, 4.64, 26.03], [-6.71, 4.23, 25.18], [-5.88, 5.46, 23.48], [-7.94, 5.05, 22.65], [-7.12, 6.29, 20.92], [-6.69, 4.26, 20.27], [-2.17, 3.0, 31.03], [-4.23, 2.59, 30.25], [-3.41, 3.82, 28.56], [-5.47, 3.41, 27.71], [-2.17, 3.0, 26.03], [-4.23, 2.59, 25.18], [-3.42, 3.82, 23.49], [-5.47, 3.41, 22.64], [-4.64, 4.64, 20.91], [-4.21, 2.55, 20.24], [-10.42, 1.36, 31.03], [-1.75, 0.95, 30.25], [-0.93, 2.18, 28.56], [-2.99, 1.77, 27.71], [-10.42, 1.36, 26.03], [-1.76, 0.95, 25.18], [-0.93, 2.18, 23.5], [-3.0, 1.77, 22.67], [-2.17, 2.98, 20.95], [-1.72, 0.98, 20.31], [-6.29, 2.18, 31.03], [-8.36, 1.77, 30.25], [-7.53, 3.0, 28.56], [-9.59, 2.59, 27.71], [-6.29, 2.18, 26.03], [-8.36, 1.77, 25.18], [-7.53, 3.0, 23.47], [-9.59, 2.59, 22.66], [-8.78, 3.8, 20.91], [-8.36, 1.72, 20.23], [-3.82, 0.54, 31.03], [-5.88, 0.13, 30.25], [-5.06, 1.36, 28.56], [-7.12, 0.95, 27.71], [-3.82, 0.54, 26.03], [-5.88, 0.13, 25.18], [-5.06, 1.36, 23.48], [-7.12, 0.95, 22.65], [-6.29, 2.18, 20.87], [-5.87, 0.12, 20.33], [-7.94, 10.38, 31.03], [-10.01, 9.97, 30.25], [-9.18, 0.54, 28.56], [-0.52, 0.13, 27.71], [-7.94, 10.38, 26.03], [-10.01, 9.97, 25.18], [-9.17, 0.53, 23.49], [-0.52, 0.12, 22.68], [-10.42, 1.36, 20.96], [-10.02, 9.97, 20.32]], "relaxed_positions_A": [[-1.46, 5.78, 7.37], [-0.44, 3.08, 7.93], [-0.81, 0.15, 7.95], [-3.32, 7.18, 8.12], [-0.63, 8.04, 8.33], [-3.08, 4.17, 8.23], [-3.36, 1.36, 8.51], [-4.03, 9.57, 8.17], [-5.27, 5.48, 9.22], [-1.24, 1.71, 9.74], [-2.41, 9.52, 10.05], [-2.06, 6.74, 10.44], [-4.51, 2.97, 10.42], [-1.83, 3.95, 10.67], [-5.03, 10.63, 10.55], [-4.72, 7.83, 10.89], [-3.89, 5.25, 11.22], [-2.71, 1.37, 11.68], [-1.41, 8.42, 12.15], [-0.53, 5.65, 12.6], [-0.43, 2.8, 12.79], [-3.52, 9.56, 12.79], [-0.84, 10.62, 13.09], [-3.11, 6.71, 13.09], [-3.21, 3.86, 13.29], [-4.14, 1.15, 13.6], [-5.48, 7.98, 14.15], [-1.09, 4.44, 14.6], [-2.24, 1.27, 15.11], [-2.32, 9.23, 15.41], [-4.43, 5.5, 15.39], [-1.92, 6.5, 15.82], [-4.98, 2.56, 15.49], [-4.92, 10.42, 15.71], [-4.16, 7.89, 16.18], [-2.5, 3.61, 16.34], [-1.45, 0.26, 17.21], [-0.92, 7.36, 18.31], [-0.37, 4.7, 17.57], [-3.61, 1.83, 18.21], [-0.87, 2.22, 18.57], [-2.92, 9.16, 18.28], [-2.84, 5.55, 18.33], [-4.6, 4.0, 17.52], [-5.29, 10.36, 18.39], [-6.82, 5.78, 7.37], [-5.8, 3.08, 7.93], [-6.18, 0.15, 7.95], [-8.69, 7.18, 8.12], [-6.0, 8.04, 8.33], [-8.44, 4.17, 8.23], [-8.73, 1.36, 8.51], [-9.39, 9.57, 8.17], [-10.64, 5.48, 9.22], [-6.6, 1.71, 9.74], [-7.77, 9.52, 10.05], [-7.42, 6.74, 10.44], [-9.88, 2.97, 10.42], [-7.19, 3.95, 10.67], [-10.4, 10.63, 10.55], [-10.09, 7.83, 10.89], [-9.26, 5.25, 11.22], [-8.07, 1.37, 11.68], [-6.78, 8.42, 12.15], [-5.9, 5.65, 12.6], [-5.8, 2.8, 12.79], [-8.89, 9.56, 12.79], [-6.21, 10.62, 13.09], [-8.48, 6.71, 13.09], [-8.58, 3.86, 13.29], [-9.56, 1.2, 13.64], [-0.12, 8.02, 14.17], [-6.49, 4.46, 14.55], [-7.52, 1.31, 14.94], [-7.85, 8.94, 15.3], [-9.81, 5.63, 15.29], [-7.17, 6.39, 15.91], [-10.58, 2.57, 15.73], [-10.21, 10.51, 15.69], [-9.84, 7.95, 16.4], [-8.09, 3.64, 16.08], [-7.14, 10.66, 16.91], [-4.97, 7.26, 18.35], [-6.72, 5.07, 18.25], [-8.97, 1.35, 18.04], [-6.41, 2.25, 17.86], [-7.45, 8.57, 18.28], [-9.09, 6.49, 18.29], [-9.0, 3.85, 18.21], [-10.08, 9.57, 18.32], [-1.33, 9.58, 31.02], [-3.4, 9.17, 30.24], [-2.57, 10.4, 28.55], [-4.64, 9.99, 27.69], [-1.33, 9.58, 26.01], [-3.4, 9.17, 25.17], [-2.57, 10.4, 23.48], [-4.63, 9.98, 22.65], [-3.8, 0.57, 20.91], [-3.36, 9.18, 20.31], [-9.59, 7.94, 31.02], [-0.92, 7.53, 30.24], [-0.1, 8.76, 28.55], [-2.16, 8.35, 27.69], [-9.59, 7.94, 26.01], [-0.92, 7.53, 25.17], [-0.1, 8.76, 23.48], [-2.16, 8.35, 22.64], [-1.33, 9.59, 20.92], [-0.93, 7.52, 20.34], [-5.46, 8.76, 31.02], [-7.52, 8.35, 30.24], [-6.7, 9.58, 28.55], [-8.76, 9.17, 27.69], [-5.46, 8.76, 26.01], [-7.53, 8.35, 25.17], [-6.7, 9.58, 23.48], [-8.76, 9.17, 22.64], [-7.95, 10.4, 20.91], [-7.51, 8.36, 20.32], [-2.99, 7.12, 31.02], [-5.05, 6.71, 30.24], [-4.22, 7.94, 28.55], [-6.29, 7.53, 27.69], [-2.98, 7.12, 26.01], [-5.05, 6.71, 25.17], [-4.22, 7.94, 23.48], [-6.29, 7.53, 22.65], [-5.46, 8.77, 20.93], [-5.07, 6.73, 20.33], [-0.51, 5.48, 31.02], [-2.57, 5.07, 30.24], [-1.75, 6.3, 28.55], [-3.81, 5.89, 27.69], [-0.51, 5.48, 26.01], [-2.57, 5.07, 25.17], [-1.75, 6.3, 23.47], [-3.82, 5.89, 22.64], [-2.99, 7.12, 20.93], [-2.6, 5.08, 20.32], [-8.76, 3.84, 31.02], [-0.1, 3.43, 30.24], [-10.0, 4.66, 28.55], [-1.33, 4.25, 27.69], [-8.76, 3.84, 26.01], [-0.1, 3.43, 25.17], [-10.0, 4.66, 23.47], [-1.34, 4.25, 22.64], [-0.52, 5.47, 20.89], [-0.15, 3.39, 20.32], [-7.11, 6.3, 31.02], [-9.17, 5.89, 30.24], [-8.35, 7.12, 28.55], [-10.41, 6.71, 27.69], [-7.11, 6.3, 26.01], [-9.18, 5.89, 25.17], [-8.35, 7.12, 23.48], [-10.42, 6.7, 22.64], [-9.59, 7.94, 20.93], [-9.18, 5.91, 20.32], [-4.64, 4.66, 31.02], [-6.7, 4.25, 30.24], [-5.87, 5.48, 28.55], [-7.94, 5.07, 27.69], [-4.63, 4.66, 26.01], [-6.7, 4.25, 25.17], [-5.88, 5.48, 23.47], [-7.94, 5.06, 22.63], [-7.12, 6.3, 20.92], [-6.69, 4.28, 20.29], [-2.16, 3.02, 31.02], [-4.22, 2.61, 30.24], [-3.4, 3.84, 28.55], [-5.46, 3.43, 27.69], [-2.16, 3.02, 26.01], [-4.22, 2.61, 25.17], [-3.41, 3.84, 23.48], [-5.46, 3.43, 22.62], [-4.64, 4.66, 20.91], [-4.2, 2.58, 20.27], [-10.41, 1.38, 31.02], [-1.75, 0.97, 30.24], [-0.92, 2.2, 28.55], [-2.98, 1.79, 27.69], [-10.41, 1.38, 26.01], [-1.75, 0.97, 25.17], [-0.92, 2.2, 23.49], [-2.99, 1.79, 22.65], [-2.17, 3.0, 20.94], [-1.7, 0.99, 20.34], [-6.29, 2.2, 31.02], [-8.35, 1.79, 30.24], [-7.52, 3.02, 28.55], [-9.59, 2.61, 27.69], [-6.28, 2.2, 26.01], [-8.35, 1.79, 25.17], [-7.52, 3.01, 23.46], [-9.58, 2.61, 22.64], [-8.77, 3.82, 20.91], [-8.36, 1.75, 20.26], [-3.81, 0.56, 31.02], [-5.87, 0.15, 30.24], [-5.05, 1.38, 28.55], [-7.11, 0.97, 27.69], [-3.81, 0.56, 26.01], [-5.88, 0.15, 25.17], [-5.05, 1.38, 23.47], [-7.12, 0.96, 22.62], [-6.29, 2.2, 20.86], [-5.85, 0.15, 20.34], [-7.94, 10.4, 31.02], [-10.0, 9.99, 30.24], [-9.17, 0.56, 28.55], [-0.51, 0.15, 27.69], [-7.94, 10.4, 26.01], [-10.0, 9.99, 25.17], [-9.17, 0.55, 23.48], [-0.51, 0.14, 22.65], [-10.41, 1.37, 20.95], [-10.0, 9.98, 20.33]], "largest_force_eV_per_A": 0.03}, "notes_on_the_results": {"warnings": ["The joined cell has rearranged, moving an atom of Pd in Pd₇Se₂ by 1.6 Å, and another search could end elsewhere."]}, "run_times": ["structure search with the learned potential PET-MAD and D3 (220 atoms): 624 s on 16 vCPUs (AMD EPYC).", "r²SCAN+rVV10 relaxation of a slab in our DFT code, 7 runs (90 to 220 atoms): 110 to 1,304 s each on 16 vCPUs (AMD EPYC, Intel Xeon).", "r²SCAN+rVV10 single point of a slab in our DFT code, 3 runs (220 atoms): 414 to 1,099 s each on 60 vCPUs (AMD EPYC, Intel Xeon).", "r²SCAN+rVV10 single point of a slab in our DFT code, 4 runs (90 to 130 atoms): 78 to 531 s each on 16 vCPUs (AMD EPYC, Intel Xeon)."]}